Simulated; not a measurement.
{"property": "XPS core-level shifts at a defect", "host": "bixbyite Y₂O₃", "formula": "Y2O3", "space_group": "Ia-3", "defect": "F on a site of O next to Zr on a site of Y", "symbol": "F_O–Zr_Y(0)", "charge": 0, "series": ["Core-level shifts of F in bixbyite Y₂O₃", "Core-level shifts of Zr in bixbyite Y₂O₃", "Core-level shifts of the host's atoms around a guest on a site of O next to Zr on a site of Y in bixbyite Y₂O₃"], "method": "Every value is calculated by DFT, and not measured, in the plane-wave PAW program VASP 6.6.1. The cell has 160 sites, on a lattice from r²SCAN in our DFT code, with one mean-value k-point, a cutoff of 410 eV and the PAW files F, O, Y_sv and Zr_sv. The start is the lowest state of this charge in an earlier search of many sites, shapes and spins, in r²SCAN and HSE06. Its relaxation is in the meta-GGA r²SCAN, as a closed shell. That state's bonds, charges and core levels are used to choose at most three atoms, within 5.5 Å of the defect. On that structure, r²SCAN, the screened hybrid HSE06 and the GGA PBEsol give each one's binding energy as the difference of two total energies (ΔSCF), without and with a whole core hole. Its electron leaves the cell, the valence electrons relax, and the atoms and the other core electrons are held. The hole has no spin, and there is no spin–orbit coupling. Such an energy holds a constant of the PAW file, so only its shift is given, from a reference in the same supercell. Our own code aligns each cell with the perfect one by its far atoms' core levels, and takes out the potential of a charged defect's images, as Kumagai and Oba's point charges (Phys. Rev. B 89, 195205) in the crystal's calculated static permittivity. Bader charges are from critic2, with the smooth valence density summed in the whole density's basins, so they can differ from all-electron ones. The warm-ups start from neutral atoms' density, which in a charged cell draws a harmless warning from VASP's mixer (BRMIX).", "definitions": "A positive shift is to a higher binding energy. It's that between two peaks of one sample, with one Fermi level, in the limit of few defects. A defect that moves the Fermi level also moves all the peaks together, which isn't counted. A charged defect's own potential is counted, with no screening by free carriers or by a nearby defect of the other sign. The initial-state part is from the Kohn–Sham core level in the ground state, and the screening part is the rest, which is negative where the electrons screen the hole better than at the reference. The final state is the one that an SCF with a closed shell reached, and there are no satellites, widths or intensities. Few atoms lie beside a dilute defect, so a shift doesn't show that its peak could be seen. A small v is a vacancy.", "lab_check": "This method missed its lab check, whose mark was a mean miss of 25%. On 36 shifts of a host's atom with one or two known bonds changed, r²SCAN's mean miss was 0.63 eV, or 56% of the measured shifts' mean size (59% in HSE06 and 52% in PBEsol). Of the 34 that were measured at 0.3 eV or more, it gave 33 the right sign and 1 almost no shift, but it gave the smaller shift of Si–H in silicon the wrong sign. All are lines of O, C, Si, Ge or As, so no metal's line was checked, and none was measured at a lone defect in a bulk crystal. They are of the same bond at a surface, at an interface or in a film, where its strain, screening and charge differ. Our shift was too large in 13 of the 14 where our defect was charged (mostly O–H), and too small in 15 of the 22 where it was neutral. On 6 shifts between two forms of a guest, mostly in heavily doped or implanted samples, r²SCAN's mean miss was 2.55 eV (89%), with every sign right. Most of that miss is from two shifts in SiO₂ between forms of opposite charge, which it made about 2.5 times too large.", "known_error": "In our tests in r²SCAN, a cell about twice as large moved 35 shifts at 16 charged defects by a mean 0.02 eV (1.5% of their mean size) and at most 0.08, and 12 shifts at 6 neutral ones by a mean 0.04 eV (6%) and at most 0.15, at a deep defect in silicon. A cutoff of 600 eV with harder PAW files for the light elements moved 20 shifts by a mean 0.01 eV (0.7%). Like atoms' core levels in the perfect cells differ by up to 0.04 eV, and mostly by under 0.01, so a shift of under 0.1 eV means little. Searching 61 defects again, with three times the random moves, found a lower state at 7 of their 183 stable charges (4%).", "lines": [{"line": "F 1s", "atom": "F1", "which": "the defect's own F", "neighbours_in_r²SCAN": "3 Y at 2.25 to 2.38 Å and 2 O at 2.80 to 2.86 Å", "Bader_charge_in_r²SCAN_e": -0.86, "against": "the line of F_O(+1) in the same crystal", "note": "With the hole the far atoms feel only part of the charge that they do of a hole in the perfect crystal (73% in PBEsol). So some charge may have fallen towards that hole, or another final state may lie close by, and this shift is less sure.", "shift_eV": {"r²SCAN": -1.01, "HSE06": -1.03, "PBEsol": -0.98}, "agreement_between_methods": "The three methods agree on the sign. They span 0.05 eV, or 5% of their mean size.", "parts_in_r²SCAN_eV": {"initial_state": -0.81, "screening": -0.2}, "alignment_and_images_included_in_r²SCAN_eV": -0.18, "reference_sites_in_r²SCAN": [{"neighbours": "4 Y at 2.35 to 2.48 Å and 5 O at 2.87 to 3.02 Å", "Bader_charge_e": -0.86}]}, {"line": "Zr 3d", "atom": "Zr2", "which": "the defect's own Zr", "neighbours_in_r²SCAN": "5 O at 2.07 to 2.41 Å", "Bader_charge_in_r²SCAN_e": 1.72, "against": "the line of Zr_Y(+1) in the same crystal", "shift_eV": {"r²SCAN": -2.0, "HSE06": -2.26, "PBEsol": -1.66}, "agreement_between_methods": "The three methods agree on the sign. They span 0.60 eV, or 30% of their mean size.", "parts_in_r²SCAN_eV": {"initial_state": -1.34, "screening": -0.66}, "alignment_and_images_included_in_r²SCAN_eV": -0.21, "reference_sites_in_r²SCAN": [{"neighbours": "6 O at 2.11 to 2.21 Å", "Bader_charge_e": 2.61}]}, {"line": "O 1s", "atom": "O4", "which": "the O whose bonds the defect changes most, or one of several such, which is on or near a site of its own, 2.1 Å from the nearest part of the defect", "neighbours_in_r²SCAN": "1 Zr at 2.07 Å and 3 Y at 2.28 to 2.35 Å", "Bader_charge_in_r²SCAN_e": -1.45, "against": "the line of O in the perfect crystal", "shift_eV": {"r²SCAN": 0.25, "HSE06": 0.25, "PBEsol": 0.3}, "agreement_between_methods": "The three methods agree on the sign. They span 0.05 eV, or 19% of their mean size.", "parts_in_r²SCAN_eV": {"initial_state": 0.36, "screening": -0.11}, "alignment_and_images_included_in_r²SCAN_eV": 0.06, "reference_sites_in_r²SCAN": [{"neighbours": "4 Y at 2.25 to 2.33 Å", "Bader_charge_e": -1.47}]}], "structure_in_r²SCAN": {"shape": "One F lies 0.35 Å from a 4-fold site of O, with 3 Y at 2.25 to 2.38 Å and 2 O at 2.80 to 2.86 Å. One Zr lies 0.49 Å from a 6-fold site of Y, with 5 O at 2.07 to 2.41 Å. Those two atoms are 3.09 Å apart. The site of Y that holds Zr is of kind 2 of 2, which has 6 O at 2.25 to 2.33 Å in the perfect crystal.", "largest_force_eV_per_Å": 0.03, "triplet_above_the_closed_shell_at_this_structure_and_k_point_eV": 0.77, "nearest_and_most_shifted_atoms": {"columns": "atom, x, y and z (Å from the defect's middle), Bader charge (e), and initial-state shift (eV; F 1s, O 1s, Y 3d and Zr 3d) from its own site in the perfect crystal, or for one of the defect's own atoms from its reference", "rows": ["F1 0.924 -1.086 -0.597 -0.86 -0.81", "Zr2 -0.924 1.086 0.597 +1.72 -1.34", "O3 -1.498 -0.392 1.921 -1.44 +0.33", "O4 0.450 1.889 1.925 -1.45 +0.36", "O5 -1.977 2.505 -0.582 -1.43 +0.15", "O6 -1.955 -0.326 -0.801 -1.47 +0.34", "Y7 2.516 -1.911 0.763 +2.20 +0.20", "Y8 -0.657 -1.836 -2.031 +2.22 +0.33", "Y9 2.059 0.504 -1.957 +2.21 +0.34", "O10 0.784 1.993 -0.836 -1.47 +0.10", "O11 3.625 -0.344 -0.554 -1.47 +0.12", "O12 0.449 -0.332 -3.311 -1.47 +0.13", "O13 0.830 -2.877 1.842 -1.47 +0.11", "O14 3.259 -3.239 -0.899 -1.46 +0.03", "O15 0.880 -3.207 -2.989 -1.46 +0.07", "O16 -1.625 -3.290 -0.595 -1.47 +0.15", "Y17 -3.523 3.351 0.815 +2.11 -0.22", "O18 -4.543 2.074 2.402 -1.46 -0.21", "O19 -1.976 -2.881 -3.455 -1.46 +0.20"]}, "references": {"F_O(+1)": "One F lies on a 4-fold site of O, with 4 Y at 2.35 to 2.48 Å and 5 O at 2.87 to 3.02 Å.", "Zr_Y(+1)": "One Zr lies on a 6-fold site of Y, with 6 O at 2.11 to 2.21 Å. The site of Y that holds Zr is of kind 2 of 2, which has 6 O at 2.25 to 2.33 Å in the perfect crystal."}, "primitive_cell_Å": ["5.3045 5.3045 5.3045", "5.3045 -5.3045 -5.3045", "-5.3045 5.3045 -5.3045"], "supercell_matrix": [[-1, 1, 0], [0, -1, 1], [1, 2, 1]], "nearest_image_Å": 15}, "run_times": ["r²SCAN relaxation in VASP, with core levels and a triplet's single point, 3 runs (160 atoms): 1,080 to 1,728 s each on 16 vCPUs (AMD EPYC, Intel Xeon).", "r²SCAN relaxation of the perfect cell in VASP, with core levels and Bader charges (160 atoms): 566 s on 16 vCPUs (AMD EPYC).", "r²SCAN single point in VASP, and its Bader charges in critic2, 4 runs (160 atoms): 392 to 779 s each on 16 vCPUs (AMD EPYC, Intel Xeon).", "r²SCAN single points without a core hole and with each, in VASP, from a semilocal warm-up, 4 runs (160 atoms): 897 to 4,418 s each on 16 vCPUs (AMD EPYC, Intel Xeon).", "HSE06 single point without a core hole, in VASP, from a semilocal warm-up, 4 runs (160 atoms): 3,100 to 3,844 s each on 16 vCPUs (AMD EPYC).", "HSE06 single point with a core hole, in VASP, from a semilocal warm-up, 6 runs (160 atoms): 2,647 to 4,435 s each on 16 vCPUs (AMD EPYC, Intel Xeon).", "PBEsol single points without a core hole and with each, in VASP, from a semilocal warm-up, 4 runs (160 atoms): 494 to 995 s each on 16 vCPUs (AMD EPYC, Intel Xeon).", "PBEsol single point without a core hole, in VASP, from a semilocal warm-up (160 atoms): 256 s on 16 vCPUs (AMD EPYC)."]}